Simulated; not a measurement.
{"property": "hyperfine couplings of a paramagnetic defect, as ESR and ENDOR would see them", "host": "α-Al₂O₃", "formula": "Al2O3", "defect": "La on a site of Al next to an interstitial O", "symbol": "La_Al–O_i", "charge": -1, "spin_S": "1/2", "method": "Every coupling is calculated by DFT, and not measured, in the plane-wave PAW program VASP 6.6.1 (a patched build), with the tensors as in Szász, Hornos, Marsman and Gali (Phys. Rev. B 88, 075202). Each is under its method's name: the screened hybrid HSE06; DD-PBE0, an unscreened hybrid with a share of 1/ε∞ = 0.322 of exact exchange (with ε∞ from r²SCAN in our DFT code); the meta-GGA r²SCAN; or the GGA PBEsol. With less exact exchange a trapped carrier tends to spread further. The cell has 190 sites, on r²SCAN's lattice from our DFT code, with the Γ point alone, a cutoff of 400 eV and the PAW files Al_GW, La_GW and O. The starting structure and the spin came from an earlier search over sites, shapes and spins, in r²SCAN and HSE06 in our DFT code. HSE06 relaxed it at that spin, aiming at forces under 0.05 eV/Å. Each method was then made self-consistent at that one structure and spin, from HSE06's orbitals. The contact term includes VASP's perturbative term for the core's polarisation at O, which VASP finds with a GGA's potential in every method. It leaves out the frozen core's polarisation at Al and La. No quadrupole coupling is given for La, as the field gradient there depends too much on the PAW file or on spin–orbit coupling. The calculation is scalar-relativistic, with no spin–orbit coupling, and so has no g shift and no orbital term. It has no vibrations either. Nuclear spins, moments and abundances are from EasySpin's table, after Stone (IAEA INDC(NDS)-0658 and 0650).", "lab_check": "For nuclei other than transition-metal guests' own, the method passed its check against 73 measured couplings of 45 centres: HSE06's median error in a coupling's size was 7%, with 65 within 30%. DD-PBE0's was 7%, r²SCAN's 10% and PBEsol's 19%. HSE06's median error in 16 measured quadrupole couplings' sizes was 8%, and 58 of 71 centres had the point group of their source's model. Signs weren't checked, and many of the measured values were read from abstracts or from others' tables. Another 8 measured centres have no finished calculation.", "known_error": "In tests in HSE06 on a few centres, the largest coupling of the atom with the most spin changed by up to 7% in a cell twice as large (5 centres, in SiC, AlN, Si₃N₄ and HfO₂), by up to 3% with a higher cutoff and finer grids (9 centres), and by under 1% when relaxed further (10). In the first two of those tests, weaker couplings changed by up to 11% and 6%. All of those were at the Γ point. For five more centres in smaller cells of InGaZnO₄, In₂O₃ and ZnO, three of them at a mean-value point, the higher cutoff and finer grids changed none by over 4%. In narrower gaps the spin reaches further, and the errors are larger: for Se⁺ in Si, in PBEsol, 512 sites on a mesh changed the nearest Si's coupling by about 20%, and a weaker one by over a factor of two. Each PAW file was tested on a few small radicals or free ions, against all-electron X2C in PySCF in the same functional, with the coupling's operator by our own code. Each isotope below has VASP's error in a for the worst test with s-like spin, and for the worst with pure p or d spin, whose a comes from polarisation alone, where there was such a test. Those errors are percentages of the all-electron HSE06 value, and a positive one lies on the side away from zero. With p or d spin, much of r²SCAN's and PBEsol's difference from HSE06 in a is this error in the core's treatment, so b and the atoms' spins compare the functionals more fairly. The field gradients weren't tested in that way. Quadrupole couplings of B, Zn, Ga, Ge and In may be somewhat off. Searching 61 defects again, with three times the random moves, found a lower state at 7 of their 183 stable charges (4%).", "definitions": "Couplings are for H = S·A·I, with the state's whole spin S, and include the sign of the isotope's magnetic moment. The isotropic part a is the contact term. The axial part b is half of the dipolar principal value of largest size, so an axial tensor has a + 2b along its axis and a − b across it. At g = 2, 28.0 MHz splits a line by 1 mT. Vzz is the electric field gradient's principal value of largest size, and η is |Vxx − Vyy|/|Vzz|. In the methods other than HSE06, b and Vzz are from the principal values whose axes lie nearest to HSE06's. An atom's spin is the net spin, in electrons, of all the space that is nearer to it than to any other atom, so a vacancy's is shared among its neighbours. The parts by angular momentum are those within its PAW sphere, which misses much of a diffuse orbital and can take in some of a neighbour's. Places are in Å from the defect's middle. They and the axes are in the Cartesian frame of the primitive cell below. A small v is a vacancy.", "notes": ["In the search this charge was never the lowest, at any Fermi level in the gap, so it would be seen only out of equilibrium, as after light or irradiation.", "The quadrupole coupling of Al may be somewhat too small, through its PAW file."], "structure_in_HSE06": {"in_words": "One O lies between the sites, with 2 Al at 1.85 Å, 3 O at 1.87 to 2.38 Å and 1 La at 2.44 Å. One La lies 0.46 Å from a 6-fold site of Al, with 10 O at 2.16 to 2.97 Å. Those two atoms are 2.44 Å apart. Of the host's other atoms, these have drawn apart: O–Al from 1.97 to 2.74 Å.", "atoms_as_element_x_y_z_spin": ["O -0.38 0.26 -0.53 0.50", "La 2.03 -0.02 -0.23 0.00", "Al -0.45 1.34 0.97 -0.01", "Al -0.32 -1.41 -1.32 -0.01", "O -1.65 -0.23 0.76 0.44", "O 0.63 -0.19 -2.35 0.05", "O 1.17 1.90 0.24 0.00", "O 0.87 -1.80 0.18 0.00", "O 4.15 -0.14 0.18 0.00", "Al -2.76 -0.04 -0.65 -0.01", "O 2.79 1.35 -2.11 0.00", "O -2.04 1.25 -2.06 0.00", "O 2.91 -1.34 -2.13 0.00", "Al -0.32 1.30 -2.85 0.00"]}, "spin_on_all_atoms_by_element": {"HSE06": {"Al": -0.02, "La": 0.0, "O": 1.02}, "DD-PBE0": {"Al": -0.03, "La": 0.0, "O": 1.02}, "r²SCAN": {"Al": -0.02, "La": 0.01, "O": 1.01}, "PBEsol": {"Al": -0.01, "La": 0.01, "O": 1.0}}, "isotopes": {"¹⁷O": {"I": "5/2", "γ/2π_MHz/T": -5.774, "Q_barn": -0.0256, "natural_abundance_percent": 0.038, "tests_on_radicals": {"with s-like spin": {"all_electron_a_in_HSE06_MHz": -275, "VASP's_error_percent": {"HSE06": 3, "r²SCAN": 15, "PBEsol": 6}}, "with pure p spin": {"all_electron_a_in_HSE06_MHz": -58.8, "VASP's_error_percent": {"HSE06": 5, "r²SCAN": 69, "PBEsol": 19}}, "VASP's_error_in_b_in_HSE06_percent": 2}}, "¹³⁹La": {"I": "7/2", "γ/2π_MHz/T": 6.061, "Q_barn": 0.2, "natural_abundance_percent": 99.91, "tests_on_radicals": {"with pure d spin": "none", "with s-like spin": {"all_electron_a_in_HSE06_MHz": 2920, "VASP's_error_percent": {"HSE06": -8, "r²SCAN": -11, "PBEsol": -17}}, "VASP's_error_in_b_in_HSE06_percent": -2}}, "²⁷Al": {"I": "5/2", "γ/2π_MHz/T": 11.103, "Q_barn": 0.1466, "natural_abundance_percent": 100.0, "tests_on_radicals": {"with s-like spin": {"all_electron_a_in_HSE06_MHz": 640, "VASP's_error_percent": {"HSE06": -1, "r²SCAN": -5, "PBEsol": 0}}, "with pure p spin": {"all_electron_a_in_HSE06_MHz": -118, "VASP's_error_percent": {"HSE06": 4, "r²SCAN": 11, "PBEsol": -4}}, "VASP's_error_in_b_in_HSE06_percent": 0}}}, "about_the_shells": "No symmetry was imposed on the runs. The approximate point group has those of the crystal's operations that keep the nearby atoms within 0.07 Å (0.2 Å in a flexible network, if its bonds match), and the main spins and their couplings within 15%, in HSE06 or on a mesh if one was run. Spins and tensors are averaged over it, since the supercell and its k-point often have less symmetry than the defect. Where they split like nuclei by more than that, the group found is too low. A shell is the nuclei of one element that lie about as far from the defect's middle and whose principal values match within about 5% of the largest, by symmetry or by chance. Its values are their mean, and its place, neighbours and axis are those of one of them. Only the defect's own atoms, those with the most spin and the most strongly coupled are given, and none that lies nearly as close to the defect's image in the next cell. The values are for one frozen structure, whose spin can be gathered on fewer atoms than ESR finds. A real centre that hops or tunnels between like distortions shows their average, and one on another of the host's sites may differ.", "approximate_point_group": "C1", "shells": [{"nucleus": "¹⁷O", "count": 1, "role": "the defect's own and the one with the most spin in HSE06", "place_Å": "-0.38 0.26 -0.53", "neighbours": "2 Al at 1.85 Å, 1 O at 1.87 Å and 1 La at 2.44 Å", "spin_on_each_atom": {"HSE06": 0.5, "DD-PBE0": 0.509, "r²SCAN": 0.488, "PBEsol": 0.464}, "spin_in_its_sphere_in_HSE06": {"s": 0.011, "p": 0.445}, "isotropic_a_MHz": {"HSE06": -66.9, "DD-PBE0": -72.3, "r²SCAN": -92.7, "PBEsol": -48.8}, "core's_part_of_a_in_HSE06_MHz": 75.5, "axial_b_MHz": {"HSE06": -88.8, "DD-PBE0": -90.5, "r²SCAN": -87.1, "PBEsol": -80.5}, "principal_values_in_HSE06_MHz": [-244, 22.4, 21.5], "axis_of_b_in_HSE06": "0.69 0.27 -0.68", "quadrupole_coupling_eQVzz/h_MHz": {"HSE06": -6.42, "DD-PBE0": -6.63, "r²SCAN": -6.18, "PBEsol": -5.61}, "η_in_HSE06": 0.5}, {"nucleus": "¹⁷O", "count": 1, "role": "the defect's own", "place_Å": "-1.65 -0.23 0.76", "from_the_nearest_atom_with_the_most_spin_Å": 1.87, "neighbours": "3 Al at 1.80 to 1.99 Å and 1 O at 1.87 Å", "spin_on_each_atom": {"HSE06": 0.44, "DD-PBE0": 0.444, "r²SCAN": 0.433, "PBEsol": 0.42}, "spin_in_its_sphere_in_HSE06": {"s": 0.011, "p": 0.387}, "isotropic_a_MHz": {"HSE06": -67.0, "DD-PBE0": -72.4, "r²SCAN": -87.7, "PBEsol": -49.5}, "core's_part_of_a_in_HSE06_MHz": 65.9, "axial_b_MHz": {"HSE06": -77.9, "DD-PBE0": -78.9, "r²SCAN": -76.8, "PBEsol": -72.0}, "principal_values_in_HSE06_MHz": [-223, 11.2, 10.7], "axis_of_b_in_HSE06": "-0.67 -0.25 0.69", "quadrupole_coupling_eQVzz/h_MHz": {"HSE06": -4.71, "DD-PBE0": -4.8, "r²SCAN": -4.56, "PBEsol": -4.22}, "η_in_HSE06": 0.64}, {"nucleus": "¹³⁹La", "count": 1, "role": "the defect's own", "place_Å": "2.03 -0.02 -0.23", "from_the_nearest_atom_with_the_most_spin_Å": 2.44, "neighbours": "10 O at 2.16 to 2.97 Å", "spin_on_each_atom": {"HSE06": 0.004, "DD-PBE0": 0.003, "r²SCAN": 0.005, "PBEsol": 0.007}, "spin_in_its_sphere_in_HSE06": {"p": 0.001, "f": 0.002}, "isotropic_a_MHz": {"HSE06": -2.56, "DD-PBE0": -2.29, "r²SCAN": -1.16, "PBEsol": -4.07}, "axial_b_MHz": {"HSE06": 4.14, "DD-PBE0": 4.12, "r²SCAN": 4.18, "PBEsol": 4.2}, "principal_values_in_HSE06_MHz": [-6.91, -6.48, 5.73], "axis_of_b_in_HSE06": "0.97 -0.16 0.20"}, {"nucleus": "¹⁷O", "count": 1, "place_Å": "0.63 -0.19 -2.35", "from_the_nearest_atom_with_the_most_spin_Å": 2.13, "neighbours": "3 Al at 1.79 to 1.86 Å and 1 La at 2.55 Å", "spin_on_each_atom": {"HSE06": 0.05, "DD-PBE0": 0.047, "r²SCAN": 0.058, "PBEsol": 0.067}, "spin_in_its_sphere_in_HSE06": {"s": 0.003, "p": 0.043}, "isotropic_a_MHz": {"HSE06": -24.3, "DD-PBE0": -24.6, "r²SCAN": -27.2, "PBEsol": -22.8}, "core's_part_of_a_in_HSE06_MHz": 7.33, "axial_b_MHz": {"HSE06": -9.39, "DD-PBE0": -8.86, "r²SCAN": -10.7, "PBEsol": -11.7}, "principal_values_in_HSE06_MHz": [-43.1, -15.0, -14.9], "axis_of_b_in_HSE06": "-0.30 0.44 0.85", "quadrupole_coupling_eQVzz/h_MHz": {"HSE06": 2.96, "DD-PBE0": 3.05, "r²SCAN": 2.77, "PBEsol": 2.48}, "η_in_HSE06": 0.65}, {"nucleus": "²⁷Al", "count": 1, "place_Å": "-0.45 1.34 0.97", "from_the_nearest_atom_with_the_most_spin_Å": 1.85, "neighbours": "7 O at 1.84 to 2.12 Å", "spin_on_each_atom": {"HSE06": -0.007, "DD-PBE0": -0.008, "r²SCAN": -0.006, "PBEsol": -0.003}, "spin_in_its_sphere_in_HSE06": {"s": -0.003, "p": -0.003}, "isotropic_a_MHz": {"HSE06": -29.8, "DD-PBE0": -32.9, "r²SCAN": -24.5, "PBEsol": -19.8}, "axial_b_MHz": {"HSE06": 1.29, "DD-PBE0": 1.31, "r²SCAN": 1.21, "PBEsol": 1.3}, "principal_values_in_HSE06_MHz": [-31.7, -30.6, -27.2], "axis_of_b_in_HSE06": "-0.39 0.31 0.87", "quadrupole_coupling_eQVzz/h_MHz": {"HSE06": 3.24, "DD-PBE0": 3.25, "r²SCAN": 3.13, "PBEsol": 3.18}, "η_in_HSE06": 0.08}, {"nucleus": "¹⁷O", "count": 1, "place_Å": "-2.02 -1.63 2.46", "from_the_nearest_atom_with_the_most_spin_Å": 3.9, "neighbours": "4 Al at 1.82 to 2.02 Å", "spin_on_each_atom": {"HSE06": 0.022, "DD-PBE0": 0.021, "r²SCAN": 0.026, "PBEsol": 0.029}, "spin_in_its_sphere_in_HSE06": {"s": 0.002, "p": 0.018}, "isotropic_a_MHz": {"HSE06": -15.6, "DD-PBE0": -15.4, "r²SCAN": -17.8, "PBEsol": -16.8}, "core's_part_of_a_in_HSE06_MHz": 3.02, "axial_b_MHz": {"HSE06": -4.22, "DD-PBE0": -4.02, "r²SCAN": -4.76, "PBEsol": -5.1}, "principal_values_in_HSE06_MHz": [-24.1, -11.4, -11.4], "axis_of_b_in_HSE06": "-0.08 0.72 -0.69", "quadrupole_coupling_eQVzz/h_MHz": {"HSE06": 2.17, "DD-PBE0": 2.2, "r²SCAN": 2.08, "PBEsol": 1.95}, "η_in_HSE06": 0.71}, {"nucleus": "²⁷Al", "count": 1, "place_Å": "-2.76 -0.04 -0.65", "from_the_nearest_atom_with_the_most_spin_Å": 2.41, "neighbours": "6 O at 1.80 to 2.05 Å", "spin_on_each_atom": {"HSE06": -0.006, "DD-PBE0": -0.007, "r²SCAN": -0.005, "PBEsol": -0.004}, "spin_in_its_sphere_in_HSE06": {"s": -0.002, "p": -0.003, "d": -0.001}, "isotropic_a_MHz": {"HSE06": -14.6, "DD-PBE0": -16.0, "r²SCAN": -13.0, "PBEsol": -10.5}, "axial_b_MHz": {"HSE06": 0.97, "DD-PBE0": 0.92, "r²SCAN": 0.92, "PBEsol": 1.06}, "principal_values_in_HSE06_MHz": [-15.7, -15.3, -12.6], "axis_of_b_in_HSE06": "0.76 -0.04 0.65", "quadrupole_coupling_eQVzz/h_MHz": {"HSE06": -6.62, "DD-PBE0": -6.65, "r²SCAN": -6.43, "PBEsol": -6.51}, "η_in_HSE06": 0.81}, {"nucleus": "²⁷Al", "count": 1, "place_Å": "-0.32 -1.41 -1.32", "from_the_nearest_atom_with_the_most_spin_Å": 1.85, "neighbours": "6 O at 1.82 to 2.18 Å", "spin_on_each_atom": {"HSE06": -0.006, "DD-PBE0": -0.007, "r²SCAN": -0.006, "PBEsol": -0.005}, "spin_in_its_sphere_in_HSE06": {"s": -0.001, "p": -0.003, "d": -0.002}, "isotropic_a_MHz": {"HSE06": -12.0, "DD-PBE0": -12.6, "r²SCAN": -12.1, "PBEsol": -11.3}, "axial_b_MHz": {"HSE06": 0.82, "DD-PBE0": 0.81, "r²SCAN": 0.74, "PBEsol": 0.82}, "principal_values_in_HSE06_MHz": [-13.1, -12.5, -10.3], "axis_of_b_in_HSE06": "-0.14 0.88 0.46", "quadrupole_coupling_eQVzz/h_MHz": {"HSE06": 7.45, "DD-PBE0": 7.49, "r²SCAN": 7.23, "PBEsol": 7.31}, "η_in_HSE06": 0.82}], "agreement_between_methods": {"about": "Each is against HSE06. The overlap is 1 − Σ|s − s′|/Σ(|s| + |s′|) over all atoms, and is 1 where their spins are the same. The counts and the mean are over the shells above that have a principal value of 5 MHz or more in HSE06, and the mean is of the changes' sizes, in the principal value whose axis lies nearest to that of HSE06's largest.", "DD-PBE0": {"overlap_of_the_atoms'_spins": 0.99, "shells_with_the_same_sign_of_a": "8 of 8", "same_strongest_shell": true, "mean_change_in_the_largest_principal_value_percent": 5}, "r²SCAN": {"overlap_of_the_atoms'_spins": 0.98, "shells_with_the_same_sign_of_a": "8 of 8", "same_strongest_shell": true, "mean_change_in_the_largest_principal_value_percent": 11}, "PBEsol": {"overlap_of_the_atoms'_spins": 0.95, "shells_with_the_same_sign_of_a": "8 of 8", "same_strongest_shell": true, "mean_change_in_the_largest_principal_value_percent": 17}}, "host_crystal": {"space_group": "R-3c", "primitive_cell_Å": ["-4.7596 0.0000 0.0000", "2.3798 -4.1219 0.0000", "-2.3798 1.3740 4.3321"], "supercell_matrix": [[-2, -3, -1], [0, 2, -1], [3, 0, -1]], "nearest_image_Å": 12.7}, "run_times": ["a rough start in PBEsol or PBEsol+U, an HSE06 relaxation, and the couplings in HSE06 and then in the three other methods, in VASP (191 atoms): 5,843 s on 16 vCPUs (AMD EPYC)."]}